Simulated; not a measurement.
{"formula": "C12H13Cl3N4O", "space_group": "P-1", "property": "Bader charges", "method": {"name": "r²SCAN+rVV10, with Bader's analysis of the density", "program": "our DFT code", "known_error": "In our tests on over 100 crystals, our DFT code's and VASP's mean charges of an element differed by 0.01 e in the median, and by about 0.3 e at most, in perchlorates, where our DFT code's match a calculation with all the electrons."}, "notes": ["Sites are numbered by element in the order of the structure's list, and are given only where an element's atoms differ by 0.05 e or more.", "A Bader charge is not an oxidation state: in a salt it's usually smaller, and in an alloy it also counts how the atoms share the space.", "Our own script averages the atoms' charges, and gives any maximum of the density on a bond between two like atoms of a non-metal or metalloid to those atoms."], "caution": "The crystal's structure or ground state is in some doubt; see the notes after the results.", "values": {"mean_charges_e": {"C": 0.31, "H": 0.08, "O": -1.2, "N": -0.73, "Cl": -0.19}, "charges_of_unlike_sites_e": {"C1": 0.31, "C2": 0.35, "C3": -0.01, "C4": -0.01, "C5": -0.03, "C6": -0.03, "C7": 0.42, "C8": 0.48, "C9": 0.45, "C10": 0.35, "C11": 1.03, "C12": 0.35, "H1": 0.09, "H2": 0.21, "H3": 0.09, "H4": 0.06, "H5": 0.02, "H6": 0.05, "H7": 0.21, "H8": 0.05, "H9": 0.04, "H10": 0.02, "H11": 0.07, "H12": 0.06, "H13": 0.05, "N1": -0.11, "N2": -0.93, "N3": -0.62, "N4": -1.28}, "mean_basin_volumes_Å3": {"C": 9.4, "H": 5.9, "O": 17.2, "N": 12.6, "Cl": 29.7}}, "structure": {"cell": {"a": 5.891, "b": 11.378, "c": 11.494, "alpha": 111.74, "beta": 98.71, "gamma": 96.07}, "sites": [["C", "2i", 0.0167, 0.2455, 0.4886], ["C", "2i", 0.0187, 0.2932, 0.9707], ["C", "2i", 0.0607, 0.2904, 0.3953], ["C", "2i", 0.1262, 0.1477, 0.5035], ["C", "2i", 0.217, 0.24, 0.3199], ["C", "2i", 0.2788, 0.0955, 0.427], ["C", "2i", 0.2922, 0.6254, 0.438], ["C", "2i", 0.3343, 0.1425, 0.335], ["C", "2i", 0.4024, 0.6132, 0.3366], ["C", "2i", 0.3962, 0.0073, 0.7204], ["C", "2i", 0.4136, 0.4543, 0.7076], ["C", "2i", 0.4566, 0.8594, 0.8333], ["H", "2i", 0.026, 0.6354, 0.6195], ["H", "2i", 0.0747, 0.6875, 0.1073], ["H", "2i", 0.0879, 0.1119, 0.5746], ["H", "2i", 0.2495, 0.2774, 0.249], ["H", "2i", 0.3135, 0.981, 0.6203], ["H", "2i", 0.2606, 0.0242, 0.7762], ["H", "2i", 0.3163, 0.5871, 0.5113], ["H", "2i", 0.3539, 0.0164, 0.4373], ["H", "2i", 0.3065, 0.897, 0.8677], ["H", "2i", 0.3952, 0.1086, 0.0852], ["H", "2i", 0.3552, 0.4347, 0.7866], ["H", "2i", 0.4142, 0.7546, 0.7954], ["H", "2i", 0.4787, 0.9031, 0.248], ["O", "2i", 0.3253, 0.5265, 0.665], ["N", "2i", 0.1539, 0.7391, 0.3304], ["N", "2i", 0.1407, 0.7043, 0.4318], ["N", "2i", 0.3116, 0.6846, 0.2748], ["N", "2i", 0.4959, 0.0964, 0.2651], ["Cl", "2i", 0.0707, 0.6161, 0.8874], ["Cl", "2i", 0.0577, 0.8739, 0.0665], ["Cl", "2i", 0.3222, 0.336, 0.9844]], "relaxed_in": "r²SCAN+rVV10", "starting_structure": "a measured one from the Crystallography Open Database"}, "ground_state": {"method": "r²SCAN+rVV10", "program": "our DFT code", "energy_above_hull_meV_per_atom": 383, "magnetic_order": "none"}, "notes_on_the_results": {"notes": ["The remaining notes are on the crystal's structure and ground state.", "Its volume ends 8% smaller and its cell's c ends 6% shorter than in the measured structure from which it began. The calculation leaves out thermal and zero-point expansion.", "In our tests on crystals of molecules, so narrow a gap in r²SCAN+rVV10 was typically 25 to 40% narrower than HSE06's, which may itself be too narrow."]}, "run_times": {"this_property": ["Our DFT code, r²SCAN+rVV10 single point with Bader charges (66 atoms, 63 k-points): 43 s on 16 vCPUs (AMD EPYC)."]}}